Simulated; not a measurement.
{"formula": "Zn2SnS4", "space_group": "I-42m", "property": "elastic stiffness", "method": {"name": "r²SCAN, from the stresses under strains of about 1% with the atoms relaxed, at 0 K", "program": "dft", "known_error": "In our tests of r²SCAN on semiconductors and insulators without moments, the bulk modulus was typically 6% from the measured one (167 crystals), and the shear modulus 4%, mostly too high (57)."}, "notes": ["The constants are the independent ones, in Voigt's notation, with x along a and y in the plane of a and b.", "The first three moduli are a polycrystal's, as Hill's means of Reuss's and Voigt's bounds, and they give the sound speeds and the Debye temperature. The hydrostatic bulk modulus is a single crystal's, in the limit of zero pressure. The minimum conductivity is Cahill's estimate of what vibrations alone would carry in the same solid fully disordered, at high temperature, and isn't the crystal's.", "An elastically stable crystal can still have unstable vibrations.", "The values leave out spin–orbit coupling.", "The remaining notes are on the crystal's structure and ground state.", "The gap in r²SCAN is typically 20 to 30% too narrow, by our tests."], "structure": {"cell": {"a": 5.428, "c": 10.711}, "sites": [["Zn", "4d", 0, 0.5, 0.25], ["Sn", "2a", 0, 0, 0], ["S", "8i", 0.2385, 0.2385, 0.3752]], "relaxed_in": "r²SCAN", "starting_structure": "a calculated one, made by putting other elements into a structure from the Materials Project or the Crystallography Open Database and relaxing it with the learned potential PET-OMat"}, "values": {"bulk_modulus_GPa": 42.1, "shear_modulus_GPa": 24.7, "young_modulus_GPa": 62.0, "poisson_ratio": 0.25, "elastically_stable": true, "elastic_constants_GPa": {"C11": 58.1, "C12": 29.4, "C13": 34.4, "C33": 68.8, "C44": 36.1, "C66": 34.4}, "density_g_per_cm3": 3.97, "hydrostatic_bulk_modulus_GPa": 41.8, "bulk_modulus_bounds_GPa": [41.8, 42.4], "shear_modulus_bounds_GPa": [22.3, 27.1], "universal_anisotropy_index": 1.1, "bulk_over_shear_modulus": 1.7, "young_moduli_along_x_y_z_GPa": [37.3, 37.3, 41.8], "linear_compressibilities_along_x_y_z_per_TPa": [9.42, 9.42, 5.12], "longitudinal_sound_speed_km_per_s": 4.34, "transverse_sound_speed_km_per_s": 2.49, "mean_sound_speed_km_per_s": 2.77, "debye_temperature_K": 292, "minimum_lattice_thermal_conductivity_W_per_m_K": 0.65}, "ground_state": {"method": "r²SCAN", "program": "dft", "energy_above_hull_meV_per_atom": 42, "magnetic_order": "none"}, "run_times": {"this_property": ["r²SCAN relaxation in a fixed cell for the elastic constants, 5 runs (7 atoms, 147 k-points): from 5 s (1 step) to 29 s (4 steps) on 4 vCPUs, summing to 87 s."]}}